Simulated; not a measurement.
{"formula": "Sr6Ga2N", "space_group": "P2_1/c", "property": "Bader charges", "method": {"name": "r²SCAN, with Bader's analysis of the density", "program": "our DFT code", "known_error": "In our tests on over 100 crystals, our DFT code's and VASP's mean charges of an element differed by 0.01 e in the median, and by about 0.3 e at most, in perchlorates, where our DFT code's match a calculation with all the electrons."}, "notes": ["A Bader charge is not an oxidation state: in a salt it's usually smaller, and in an alloy it also counts how the atoms share the space.", "Our own script averages the atoms' charges, and gives any maximum of the density on a bond between two like atoms of a non-metal or metalloid to those atoms.", "Electrons between the atoms, as in an electride, count as an atom's unless the density has a maximum there."], "caution": "The crystal's structure or ground state is in some doubt; see the notes after the results.", "structure": {"cell": {"a": 7.263, "b": 7.701, "c": 13.111, "beta": 123.34}, "sites": [["Sr", "4e", 0.1439, 0.0205, 0.231], ["Sr", "4e", 0.219, 0.7135, 0.0413], ["Sr", "4e", 0.3325, 0.1816, 0.0423], ["Ga", "4e", 0.2719, 0.0662, 0.7478], ["N", "2a", 0, 0, 0]], "relaxed_in": "r²SCAN", "starting_structure": "a calculated one from the Alexandria database"}, "values": {"mean_charges_e": {"Sr": 1.2, "Ga": -2.37, "N": -2.04}, "mean_basin_volumes_Å3": {"Sr": 25.3, "Ga": 61.2, "N": 21.6}, "electrons_outside_the_atoms_per_formula_unit": 0.42}, "ground_state": {"method": "r²SCAN", "program": "our DFT code", "energy_above_hull_meV_per_atom": 14, "magnetic_order": "antiferromagnetic", "kind_of_order_is_decided_in_this_method": false}, "notes_on_the_results": {"notes": ["The density has maxima away from the nuclei, whose 0.42 electrons per formula unit belong to no atom.", "The basins leave out 3% of the cell, where the density is under 0.001 electrons per bohr³ or belongs to no atom.", "The remaining notes are on the crystal's structure and ground state.", "The magnetic order is undecided, since the lowest states are too close to rank with confidence. DFT often gives a metal weak moments that the real one lacks, so this one's may not be real."]}, "run_times": {"this_property": ["Our DFT code, r²SCAN single point with Bader charges (36 atoms, 80 k-points, spin-polarised): 3.2 min on 16 vCPUs (AMD EPYC)."]}}